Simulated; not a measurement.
{"formula": "Mg3ZnTe4", "space_group": "P-43m", "property": "quasiparticle band gap", "method": {"name": "G₀W₀ from r²SCAN, without phonons or spin–orbit coupling, but for the values that name the coupling", "program": "dft", "known_error": "In our tests on 16 semiconductors with heavy atoms, none an oxide, G₀W₀ from r²SCAN missed the measured band gap by 0.2 eV on average without spin–orbit coupling, and by 0.13 with it."}, "notes": ["For the gap with spin–orbit coupling, each band edge is moved as the coupling moves it in r²SCAN.", "Excitons absorb light below this gap: by some tens of meV in a covalent semiconductor, by up to several tenths of an eV in an oxide, and by 1 to 4 eV where molecular ions or separate groups, such as NO₂⁻ or VO₄³⁻, hold them.", "The DFT code gives the quasiparticle levels, and our own scripts extrapolate them in plane waves and k-points and interpolate them onto a denser mesh of k-points."], "values": {"band_gap_eV": 3.49, "gap_type": "direct", "valence_top_at": "Γ", "conduction_bottom_at": "Γ", "least_direct_gap_eV": 3.49, "numerical_error_eV": 0.06, "quasiparticle_weight_at_valence_top": 0.78, "quasiparticle_weight_at_conduction_bottom": 0.81, "gap_between_the_same_states_in_r²SCAN_eV": 2.46, "gap_between_the_same_states_with_bare_exchange_eV": 8.2, "band_gap_with_spin_orbit_eV": 3.23, "least_direct_gap_with_spin_orbit_eV": 3.23}, "structure": {"cell": {"a": 6.352}, "sites": [["Mg", "3c", 0, 0.5, 0.5], ["Zn", "1a", 0, 0, 0], ["Te", "4e", 0.2421, 0.2421, 0.2421]], "relaxed_in": "r²SCAN+rVV10", "starting_structure": "a calculated one from the Alexandria database"}, "ground_state": {"method": "r²SCAN+rVV10", "program": "dft", "energy_above_hull_meV_per_atom": 15, "band_gap_eV": 2.41, "band_gap_with_spin_orbit_eV": 2.15, "magnetic_order": "none"}, "notes_on_the_results": {"notes": ["G₀W₀ starts from r²SCAN without rVV10, whose gap on this structure is 2.44 eV.", "In r²SCAN+rVV10 the conduction-band bottom lies elsewhere, at R. G₀W₀ puts the band there 0.05 eV above its own bottom.", "On 32 k-points, with the screening and the empty bands cut off at 100 eV, G₀W₀'s gap is an unconverged 3.37 eV. Extrapolating the mesh, from 16 and 32 points, changes that by +0.04 eV. Extrapolating the basis, by runs with harder PAW files and cutoffs of up to 260 eV on a coarser mesh, and by a remainder that is fitted to higher cutoffs in small cells, changes it by +0.08 eV. The numerical error is about ±0.06 eV, mostly from the basis."]}, "run_times": {"this_property": ["G₀W₀@r²SCAN quasiparticle energies with their ground state, 5 runs (8 atoms): from 14 s (2 k-points, 635 bands, 100 eV screening cutoff) to 84 s (32 k-points, 635 bands, 100 eV screening cutoff) on 4 vCPUs (Intel Xeon), summing to 3.5 min.", "G₀W₀@r²SCAN quasiparticle energies with their ground state (8 atoms, 2 k-points, 2,497 bands, 260 eV screening cutoff): 29 s on 16 vCPUs (AMD EPYC).", "r²SCAN single point, 2 runs (8 atoms): 8 s (32 k-points) and 9 s (256 k-points) on 4 vCPUs.", "r²SCAN single point with band energies, 2 runs (8 atoms, 32 k-points): 8 s (bands at 19 k-points) and 8 s (bands at 4 k-points) on 4 vCPUs.", "r²SCAN+SOC single point with band energies (8 atoms, 32 k-points, with a search for the band edges over many further k-points): 41 s on 4 vCPUs (Intel Xeon Platinum 8259CL).", "Together these used 27 vCPU-minutes."]}}